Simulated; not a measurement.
{"formula": "YFePoO6", "space_group": "P-31c", "property": "orbital make-up of the electronic states", "method": {"name": "r²SCAN+U (U = 2.5 eV on Fe), with Löwdin's projections of the states", "program": "our DFT code", "known_error": "In our tests on eleven compounds of Cr to Ni, VASP's U, which acts on other orbitals than our DFT code's, gave the d states 1 to 9 points more of the valence edge, in one made the lowest empty state another band's, and moved the d states' centre up by up to 0.4 eV and the anion's p down by up to 0.6 in the five where those were compared, while another choice of orbitals often changes a share by 10 to 60% of itself."}, "notes": ["Our DFT code projects the states on free atoms' orbitals, made orthogonal by Löwdin's method, and our own script averages over energy, so counts and shares are approximate.", "A shell's centre is the mean energy of the middle 80% of its filled states, over all its element's atoms, and its marks are the means around their 10% and 90% points. Its count includes its share of the bonds, so a formally empty shell has one too.", "What a shell has below the lowest energy that is counted, as in the 2s bands of N, O and F, is left out, so its count can be short.", "Energies are from the valence-band top, and states are counted down to −12 eV. A shell may have gaps between its marks, so its centre is a mean and needn't be a level. Weight in a distant band can pull a mark far out, and the centre too.", "The U lowers the filled states of the shell that it acts on and raises the empty ones, so these figures depend on its size.", "The shares of the highest filled and the lowest empty state are means over any states that are degenerate with them. Those within 0.3 eV can differ, since a flatter band nearby can outweigh that state.", "The rest of the states lies in shells that aren't named, such as most elements' outer s, or in no orbital, as between the atoms. At the lowest empty state it is so large that the named shells are a poor description. Most metals' empty p shells aren't projected on, so their neighbours' counts and shares take in part of that weight.", "The d shell of Y is wide enough to take in part of the neighbours' states, so its weight in the filled states can be too high.", "These states are calculated without spin–orbit coupling, which would split Po 6p.", "The remaining notes are on the crystal's structure and ground state.", "Nearly all the compounds of Po from which the hull is built are copies of like elements' compounds, so a missing competing phase is likelier than usual.", "In our tests on oxides, the gap in r²SCAN with a U missed measured ones by 0.5 eV on average, and was about as often too wide as too narrow.", "r²SCAN+U can choose the wrong magnetic order, or give one to a crystal that really has none."], "structure": {"cell": {"a": 5.285, "c": 9.776}, "sites": [["Y", "2b", 0, 0, 0], ["Fe", "2c", "1/3", "2/3", 0.25], ["Po", "2d", "2/3", "1/3", 0.25], ["O", "12i", -0.0018, 0.3551, 0.6363]], "relaxed_in": "r²SCAN+U (U = 2.5 eV on Fe)", "starting_structure": "a guess, made by putting other elements into another crystal's structure, with its cell estimated from like compounds, by learned potentials and a fit to DFT's volumes"}, "values": {"filled_shells": {"Y 4d": {"electrons_per_atom": 1.0, "centre_eV": -2.85, "lower_mark_eV": -5.3, "upper_mark_eV": -1.0}, "Fe 3d": {"electrons_per_atom": 5.6, "centre_eV": -5.5, "lower_mark_eV": -6.5, "upper_mark_eV": -1.6}, "Po 6p": {"electrons_per_atom": 1.3, "centre_eV": -4.78, "lower_mark_eV": -6.1, "upper_mark_eV": -3.5}, "O 2p": {"electrons_per_atom": 5.0, "centre_eV": -2.29, "lower_mark_eV": -5.0, "upper_mark_eV": -0.6}}, "shares_within_0.3_eV_of_the_valence_band_top_percent": {"O 2p": 79, "Fe 3d": 16, "Y 4d": 2, "the rest": 3}, "shares_within_0.3_eV_of_the_conduction_band_bottom_percent": {"O 2p": 50, "Fe 3d": 18, "Y 4d": 5, "the rest": 27}, "shares_of_the_highest_filled_state_percent": {"O 2p": 81, "Fe 3d": 15, "Y 4d": 1, "the rest": 3}, "shares_of_the_lowest_empty_state_percent": {"O 2p": 48, "Fe 3d": 12, "the rest": 40}}, "ground_state": {"method": "r²SCAN+U", "program": "our DFT code", "energy_above_hull_meV_per_atom": 56, "magnetic_order": "antiferromagnetic"}, "run_times": {"this_property": ["Our DFT code, r²SCAN+U single point with density of states (36 atoms, 45 k-points, 396-point k-mesh for the density of states, spin-polarised): 3.5 min on 16 vCPUs (Intel Xeon)."]}}